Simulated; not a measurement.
{"formula": "PtIBr3", "space_group": "Cc", "property": "electric field gradients and quadrupole couplings", "method": {"name": "r²SCAN+rVV10", "program": "dft", "known_error": "In our tests on 74 crystals, 83 quadrupole couplings of various elements lay typically 10% from the measured ones, and within 25% four times in five, though small ones can be far off."}, "notes": ["The gradients are for atoms at rest. Vzz is the tensor's principal value of largest size. A coupling is the size of eQVzz/h, for the isotope's tabulated quadrupole moment Q (Stone, IAEA, INDC(NDS)-0833, 2021). A site's number counts its element's sites in the structure's order.", "Spin–orbit coupling is left out, which can move the gradients at and beside Pt and I. In our tests it moved some heavy elements' by next to nothing, and Bi's in Bi₂Se₃ by over half.", "The remaining notes are on the crystal's structure and ground state.", "With spin–orbit coupling a gap in r²SCAN+rVV10 is usually too narrow, so it needn't be nearer the real one than the gap without."], "caution": "The crystal's structure or ground state is in some doubt; see the notes after the results.", "values": {"sites": {"Pt": {"Vzz_1e21_V_per_m2": null}, "I": {"Vzz_1e21_V_per_m2": 108, "asymmetry": 0.15, "isotope": "127I", "quadrupole_coupling_size_MHz": 1793, "highest_NQR_line_MHz": 536}, "Br1": {"Vzz_1e21_V_per_m2": -54.4, "asymmetry": 0.35, "Vzz_axis": "at 90° to its shortest bond (to Pt)", "isotope": "79Br", "quadrupole_coupling_size_MHz": 406, "highest_NQR_line_MHz": 207}, "Br2": {"Vzz_1e21_V_per_m2": 71.0, "asymmetry": 0.06, "Vzz_axis": "towards a neighbouring Pt", "isotope": "79Br", "quadrupole_coupling_size_MHz": 530, "highest_NQR_line_MHz": 265}, "Br3": {"Vzz_1e21_V_per_m2": -52.0, "asymmetry": 0.5, "Vzz_axis": "at 89° to its shortest bond (to Pt)", "isotope": "79Br", "quadrupole_coupling_size_MHz": 388, "highest_NQR_line_MHz": 202}}}, "structure": {"cell": {"a": 7.436, "b": 15.23, "c": 6.404, "beta": 125.02}, "sites": [["Pt", "4a", 0, 0.0597, 0], ["I", "4a", 0.2558, 0.1809, 1.0099], ["Br", "4a", 0.2283, 0.0581, 0.4746], ["Br", "4a", 0.2644, 0.329, 0.5048], ["Br", "4a", 0.2691, 0.439, 0.0276]], "relaxed_in": "r²SCAN+rVV10", "starting_structure": "a calculated one from the Alexandria database"}, "ground_state": {"method": "r²SCAN+rVV10", "program": "dft", "energy_above_hull_meV_per_atom": 29, "magnetic_order": "none"}, "notes_on_the_results": {"notes": ["In 10²¹ V/m², Vzz comes out as +5.63 (asymmetry 0.35) at Pt. That isn't given as a value, since it's what is left of large parts that cancel, on which our codes have disagreed.", "By Löwdin's projections, Br1's p orbital along the axis of Vzz holds 1.98 electrons, and the two across it 1.57 each on average; Br2's p orbital along the axis of Vzz holds 1.37 electrons, and the two across it 1.96 each on average; Br3's p orbital along the axis of Vzz holds 1.98 electrons, and the two across it 1.58 each on average. These counts move charge from anions to cations, so they compare only between sites with like neighbours, and to about 0.03 electron. In our tests such counts followed large changes of a gradient, but not always those of about 10%.", "The remaining notes are on the crystal's structure and ground state.", "The crystal's relaxation moved far from the starting structure.", "In our tests on compounds of Rh, Ir, Pd, Pt or Au with oxygen or a halogen, so narrow a gap in r²SCAN+rVV10 was typically 45 to 65% narrower than HSE06's, which may itself be too wide."]}, "run_times": {"this_property": ["r²SCAN+rVV10 single point with electric field gradients (10 atoms, 128 k-points): 18 s on 16 vCPUs (Intel Xeon).", "r²SCAN+rVV10 single point (10 atoms, 128 k-points): 22 s on 16 vCPUs (Intel Xeon).", "Together these used 11 vCPU-minutes."]}}